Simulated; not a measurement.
{"formula": "SrPdAl5", "space_group": "P4/mmm", "property": "electric field gradients and quadrupole couplings", "method": {"name": "r²SCAN", "program": "our DFT code", "known_error": "In our tests on 74 crystals, 83 quadrupole couplings of various elements lay typically 10% from the measured ones, and within 25% four times in five, though small ones can be far off."}, "notes": ["The gradients are for atoms at rest. Vzz is the tensor's principal value of largest size. A coupling is the size of eQVzz/h, for the isotope's tabulated quadrupole moment Q (Stone, IAEA, INDC(NDS)-0833, 2021). A site's number counts its element's sites in the structure's order.", "The gradient at Pd is what is left of large parts that cancel. In our repeats of gradients over 0.3 × 10²¹ V/m² that passed our other checks, our DFT code's and VASP's sizes differed by over a quarter at 3 of 36 sites of Pd and 12 of 55 of Pt."], "caution": "Some of these results are doubtful; see the notes after them.", "values": {"sites": {"Sr": {"Vzz_1e21_V_per_m2": 1.61, "asymmetry": 0.0, "isotope": "87Sr", "quadrupole_coupling_size_MHz": 11.9, "highest_NQR_line_MHz": 1.98}, "Pd": {"Vzz_1e21_V_per_m2": -0.94, "asymmetry": 0.0, "isotope": "105Pd", "quadrupole_coupling_size_MHz": 15.0, "highest_NQR_line_MHz": 4.49}, "Al1": {"Vzz_1e21_V_per_m2": 1.04, "asymmetry": 0.0, "Vzz_axis": "along c", "isotope": "27Al", "quadrupole_coupling_size_MHz": 3.68, "highest_NQR_line_MHz": 1.1}, "Al2": {"Vzz_1e21_V_per_m2": 3.47, "asymmetry": 0.32, "Vzz_axis": "at right angles to c", "isotope": "27Al", "quadrupole_coupling_size_MHz": 12.3, "highest_NQR_line_MHz": 3.62}}}, "structure": {"cell": {"a": 4.401, "c": 7.052}, "sites": [["Sr", "1a", 0, 0, 0], ["Pd", "1b", 0, 0, 0.5], ["Al", "1c", 0.5, 0.5, 0], ["Al", "4i", 0, 0.5, 0.306]], "relaxed_in": "r²SCAN", "starting_structure": "a guess, made by putting other elements into a known structure and scaling its cell"}, "ground_state": {"method": "r²SCAN", "program": "our DFT code", "energy_above_hull_meV_per_atom": 173, "magnetic_order": "none"}, "notes_on_the_results": {"notes": ["By Löwdin's projections, Al1's p orbital along the axis of Vzz holds 0.66 electrons, and the two across it 0.70 each on average; Al2's p orbital along the axis of Vzz holds 0.53 electrons, and the two across it 0.74 each on average. These counts move charge from anions to cations, so they compare only between sites with like neighbours, and to about 0.03 electron. In our tests such counts followed large changes of a gradient, but not always those of about 10%.", "At Sr and Pd, a coarser mesh of k-points may change the gradient by up to a quarter, or by 0.04 × 10²¹ V/m² where it is small."]}, "run_times": {"this_property": ["Our DFT code, r²SCAN single point with electric field gradients (7 atoms, 2,704 k-points): 8 s on 16 vCPUs (AMD EPYC).", "Our DFT code, r²SCAN single point with electric field gradients (7 atoms, 1,400 k-points): 11 s on 4 vCPUs (AMD EPYC).", "Our DFT code, r²SCAN single point (7 atoms, 640 k-points): 11 s on 4 vCPUs (AMD EPYC).", "Together these used 3.6 vCPU-minutes."]}}